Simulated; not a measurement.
{"formula": "ZnIn2S4", "space_group": "Fd-3m", "property": "effective masses", "method": {"name": "r²SCAN without spin–orbit coupling or phonons, as the bare bands' conductivity masses, averaged over each edge's carriers at 300 K", "program": "The DFT code and BoltzTraP2 26.3.1", "known_error": "In our tests against HSE06 with spin–orbit coupling, r²SCAN's mean masses were 8% off for the electrons of 12 semiconductors and 13% off for the holes of nine, which were mostly too light."}, "notes": ["The distance to the next band is the least at one k-point, among the states within 0.1 eV of the edge.", "Coordinates of k are in the reciprocal axes of the conventional cell.", "The remaining notes are on the crystal's structure and ground state.", "The gap in r²SCAN is typically 20 to 30% too narrow, by our tests."], "values": {"electron_mass_mₑ": 0.16, "electron_density_of_states_mass_mₑ": 0.15, "effective_density_of_conduction_states_at_300_K_per_cm3": 1.5e+18, "conduction_bottom_at": "Γ", "distance_to_the_next_conduction_band_eV": 0.16, "hole_mass_mₑ": 1.6, "hole_density_of_states_mass_mₑ": 10, "effective_density_of_valence_states_at_300_K_per_cm3": 8e+20, "valence_top_at": "near k = (0.58, 0.58, 0)", "distance_to_the_next_valence_band_eV": 0.0}, "structure": {"origin_choice": 2, "cell": {"a": 10.641}, "sites": [["Zn", "8a", 0.125, 0.125, 0.125], ["In", "16d", 0.5, 0.5, 0.5], ["S", "32e", 0.2541, 0.2541, 0.2541]], "relaxed_in": "r²SCAN", "starting_structure": "a calculated one from the Materials Project"}, "ground_state": {"method": "r²SCAN", "program": "dft", "energy_above_hull_meV_per_atom": 0, "magnetic_order": "none"}, "run_times": {"this_property": ["r²SCAN single point with band energies, 2 runs (14 atoms, 3×3×3 k-mesh): 4 s (bands at 16 k-points) and 4 s (bands at 1 k-point) on 4 vCPUs (AMD EPYC).", "r²SCAN single point with band energies, 5 runs (14 atoms, 3×3×3 k-mesh): from 5 s (bands at 92 k-points) to 29 s (bands at 320 k-points) on 16 vCPUs, summing to 68 s.", "BoltzTraP2, band interpolation and Boltzmann transport (14 atoms, 12 bands, 497 irreducible k-points): 16 s on 4 vCPUs (Intel Xeon).", "Together these used 20 vCPU-minutes."]}}